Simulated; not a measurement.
{"formula": "Sc2PtAl8", "space_group": "P4/mmm", "property": "electric field gradients and quadrupole couplings", "method": {"name": "r²SCAN", "program": "dft", "known_error": "These runs use's own PAW data, which differ from the ground state's."}, "notes": ["The gradients are for atoms at rest. Vzz is the tensor's principal value of largest size. A coupling is the size of eQVzz/h, for the isotope's tabulated quadrupole moment Q (Stone, IAEA, INDC(NDS)-0833, 2021). A site's number counts its element's sites in the structure's order.", "Spin–orbit coupling is left out, which can move the gradients at and beside Pt. In our tests it moved some heavy elements' by next to nothing, and Bi's in Bi₂Se₃ by over half.", "We haven't compared a gradient at Pt with measurement, so the known error doesn't cover it."], "caution": "Some of these results are doubtful; see the notes after them.", "values": {"sites": {"Sc": {"Vzz_1e21_V_per_m2": 0.2, "asymmetry": 0.0, "isotope": "45Sc", "quadrupole_coupling_size_MHz": 1.07, "highest_NQR_line_MHz": 0.228}, "Pt": {"Vzz_1e21_V_per_m2": 10.7, "asymmetry": 0.0, "Vzz_axis": "along c"}, "Al1": {"Vzz_1e21_V_per_m2": 2.23, "asymmetry": 0.34, "isotope": "27Al", "quadrupole_coupling_size_MHz": 7.9, "highest_NQR_line_MHz": 2.32}, "Al2": {"Vzz_1e21_V_per_m2": 1.3, "asymmetry": 0.0, "isotope": "27Al", "quadrupole_coupling_size_MHz": 4.6, "highest_NQR_line_MHz": 1.38}, "Al3": {"Vzz_1e21_V_per_m2": 3.44, "asymmetry": 0.48, "isotope": "27Al", "quadrupole_coupling_size_MHz": 12.2, "highest_NQR_line_MHz": 3.51}}}, "structure": {"cell": {"a": 4.179, "c": 10.821}, "sites": [["Sc", "2g", 0, 0, 0.3147], ["Pt", "1a", 0, 0, 0], ["Al", "2e", 0, 0.5, 0.5], ["Al", "2h", 0.5, 0.5, 0.3093], ["Al", "4i", 0, 0.5, 0.1308]], "relaxed_in": "r²SCAN", "starting_structure": "a calculated one from the Alexandria database"}, "ground_state": {"method": "r²SCAN", "program": "dft", "energy_above_hull_meV_per_atom": 24, "magnetic_order": "none"}, "notes_on_the_results": {"notes": ["At Pt, a coarser mesh of k-points changes the gradient by 5%.", "By Löwdin's projections in the DFT code, Pt's d orbitals hold 9.02 electrons, and dxy + dx²−y² − (dxz + dyz)/2 − dz² is 0.00, with z along the axis of Vzz. These counts move charge from anions to cations, so they compare only between sites with like neighbours, and to about 0.03 electron. A positive imbalance makes Vzz more positive, but uneven p orbitals, which aren't counted, often outweigh it.", "The gradient at Pt is what is left of large parts that cancel.", "At Sc, Al1, Al2 and Al3, a coarser mesh of k-points may change the gradient by up to a quarter, or by 0.04 × 10²¹ V/m² where it is small."]}, "run_times": {"this_property": ["r²SCAN single point with electric field gradients (11 atoms, 968 k-points): 24 s on 4 vCPUs (Intel Xeon).", "r²SCAN single point with electric field gradients on a coarser k-mesh as a check (11 atoms, 432 k-points): 26 s on 4 vCPUs (Intel Xeon).", "r²SCAN single point (11 atoms, 432 k-points): 18 s on 4 vCPUs (AMD EPYC).", "Together these used 4.5 vCPU-minutes."]}}